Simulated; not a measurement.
{"formula": "Y5Sc4Ga4", "space_group": "I4/m", "property": "orbital make-up of the electronic states", "method": {"name": "r²SCAN, with Löwdin's projections of the states", "program": "our DFT code", "known_error": "In our tests on 61 crystals, our DFT code and VASP agreed within 0.05 eV on a centre and 1 point on a share nine times in ten, but another choice of orbitals often changes a share by 10 to 60% of itself, and typically moves a centre by 0.1 eV, or by 0.3 for an early metal's d and 0.7 for a metal's p."}, "notes": ["Our DFT code projects the states on free atoms' orbitals, made orthogonal by Löwdin's method, and our own script averages over energy, so counts and shares are approximate.", "A shell's centre is the mean energy of the middle 80% of its filled states, over all its element's atoms, and its marks are the means around their 10% and 90% points. Its count includes its share of the bonds, so a formally empty shell has one too.", "Energies are from the Fermi level, and states are counted down to −17 eV. A shell may have gaps between its marks, so its centre is a mean and needn't be a level. Weight in a distant band can pull a mark far out, and the centre too.", "Densities of states are of both spins, and are converged to about 5%, except beside narrow peaks and in dips. Those at the Fermi level are averaged over about 0.1 eV, so beside a steep edge they take in its tail.", "The rest of the states lies in shells that aren't named, such as most elements' outer s, or in no orbital, as between the atoms. Most metals' empty p shells aren't projected on, so their neighbours' counts and shares take in part of that weight.", "The d shells of Y and Sc are wide enough to take in part of the neighbours' states, so their weight in the filled states and at the Fermi level can be too high."], "caution": "The crystal's structure or ground state is in some doubt; see the notes after the results.", "values": {"filled_shells": {"Y 4d": {"electrons_per_atom": 1.9, "centre_eV": -1.47, "lower_mark_eV": -4.9, "upper_mark_eV": -0.3}, "Sc 3d": {"electrons_per_atom": 1.8, "centre_eV": -1.13, "lower_mark_eV": -3.5, "upper_mark_eV": -0.2}, "Ga 4s": {"electrons_per_atom": 1.2, "centre_eV": -6.35, "lower_mark_eV": -7.0, "upper_mark_eV": -4.5}, "Ga 4p": {"electrons_per_atom": 2.8, "centre_eV": -1.7, "lower_mark_eV": -3.2, "upper_mark_eV": -0.6}}, "states_at_the_fermi_level_per_eV_per_atom": 0.72, "mean_states_per_eV_per_atom_in_ranges_from_the_fermi_level": {"−1.5 to 0 eV": 0.91, "−0.3 to 0 eV": 0.8, "0 to 0.3 eV": 1.07, "0 to 1.5 eV": 1.11}, "shares_at_the_fermi_level_percent": {"Y 4d": 41, "Sc 3d": 39, "Ga 4p": 12, "the rest": 8}, "states_at_the_fermi_level_per_eV_per_atom_of_its_element": {"Y 4d": 0.77, "Sc 3d": 0.9, "Ga 4s": 0.011, "Ga 4p": 0.28}}, "structure": {"cell": {"a": 11.898, "c": 4.518}, "sites": [["Y", "2a", 0, 0, 0], ["Y", "8h", 0.3041, 0.3793, 0], ["Sc", "8h", 0.1035, 0.5852, 0], ["Ga", "8h", 0.0716, 0.248, 0]], "relaxed_in": "r²SCAN", "starting_structure": "a calculated one from the Alexandria database"}, "ground_state": {"method": "r²SCAN", "program": "our DFT code", "energy_above_hull_meV_per_atom": 49, "magnetic_order": "ferrimagnetic", "kind_of_order_is_decided_in_this_method": false}, "notes_on_the_results": {"notes": ["Within 1.5 eV of the Fermi level the density of states, per eV and atom and averaged over about 0.1 eV, is highest (1.42) at +0.35 eV. It stays above half of that from −0.62 to +1.33 eV. Within 1.5 eV of the Fermi level it is lowest (0.59) at the lower end of that range.", "The remaining notes are on the crystal's structure and ground state.", "The magnetic order is undecided, since the lowest states are too close to rank with confidence. DFT often gives a metal weak moments that the real one lacks, so this one's may not be real."]}, "run_times": {"this_property": ["Our DFT code, r²SCAN single point with density of states (13 atoms, 9×9×9 k-mesh, 16×16×16 k-mesh for the density of states, spin-polarised): 14 min on 16 vCPUs (AMD EPYC)."]}}